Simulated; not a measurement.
{"formula": "FrRb2H3", "space_group": "P-3m1", "property": "spin–orbit splittings at the band edges", "method": {"name": "r²SCAN with spin–orbit coupling", "program": "dft", "known_error": "In our tests on 11 semiconductors with no atom heavier than tellurium, r²SCAN's split-off energies were typically 5% under the measured ones (in Carrier and Wei, arXiv:cond-mat/0403409), while its gaps are usually too narrow, and its spin splittings have had only one test against measurement (Sakano et al., arXiv:1205.3005)."}, "notes": ["The bands, and so the gap, were made self-consistent with spin–orbit coupling, with no atom moved.", "The crystal has an inversion, which with time reversal keeps every level twofold, so no band's spins are split.", "The remaining notes are on the crystal's structure and ground state.", "Nearly all the compounds of Fr from which the hull is built are copies of like elements' compounds, so a missing competing phase is likelier than usual.", "The gap in r²SCAN+rVV10 is typically 20 to 30% too narrow, by our tests."], "values": {"r²SCAN_gap_without_the_coupling_eV": 2.7, "r²SCAN_gap_with_the_coupling_eV": 2.69, "valence_top_at": "A", "conduction_bottom_at": "L", "valence_spin_splitting_meV": 0, "valence_spin_splitting_coefficient_α_eV_Å": 0, "conduction_spin_splitting_meV": 0, "conduction_spin_splitting_coefficient_α_eV_Å": 0}, "structure": {"cell": {"a": 4.307, "c": 10.609}, "sites": [["Fr", "1a", 0, 0, 0], ["Rb", "2d", "1/3", "2/3", 0.3414], ["H", "1b", 0, 0, 0.5], ["H", "2d", "1/3", "2/3", 0.8148]], "relaxed_in": "r²SCAN+rVV10", "starting_structure": "a guess, made by putting other elements into another crystal's structure, with its cell estimated from like compounds, by learned potentials and a fit to DFT's volumes"}, "ground_state": {"method": "r²SCAN+rVV10", "program": "dft", "energy_above_hull_meV_per_atom": 6, "magnetic_order": "none"}, "notes_on_the_results": {"notes": ["Without the coupling, neither edge is a threefold level that lies clear of the other bands, so no split-off energy is given."]}, "run_times": {"this_property": ["r²SCAN single point, 2 runs (6 atoms): 4 s (81 k-points) and 7 s (243 k-points) on 4 vCPUs (Intel Xeon).", "r²SCAN single point with band energies, 2 runs (6 atoms, 81 k-points): 3 s (bands at 11 k-points) and 7 s (bands at 59 k-points) on 4 vCPUs (Intel Xeon).", "r²SCAN+SOC single point with band energies (6 atoms, 81 k-points, with a search for the band edges over many further k-points): 41 s on 16 vCPUs (Intel Xeon).", "Together these used 12 vCPU-minutes."]}}